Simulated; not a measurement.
{"formula": "PdInBi", "space_group": "F-43m", "property": "optical response and colour of a metal", "method": {"name": "r²SCAN", "program": "dft", "known_error": "In our tests on 21 metals, its reflectance near 633 nm missed the measured one by 4 percentage points in the median, but by 19 to 28 in copper, TiN and AuAl₂, and in an earlier test by 38 in VN."}, "notes": ["The spectrum is that of independent particles, without local fields or spin–orbit coupling. The free electrons' damping isn't calculated, but taken as 0.1 eV. The transitions between bands are smeared by 0.1 eV, and their lifetimes, which would smooth peaks and dips, are left out.", "A reflectance is a flat surface's at normal incidence, and the colour is that of its mirror reflection in daylight. They and ε are means over polarisations. The film is free-standing and has that mean ε, and the sunlight is AM1.5G. The sphere is far smaller than the wavelength, and a value for a range is a mean over photon energy.", "The lowest plasmon is taken as the first energy at which ε₁ rises through zero with an ε₂ under 2, or under 5 if that zero is sharp. The strongest peak of energy loss can lie far higher. Over 8 eV ε₁ often grazes zero, so the plasmon can be many eV wide, and another zero could have counted. Its energy hasn't been tested against measurement."], "structure": {"cell": {"a": 6.614}, "sites": [["Pd", "4a", 0, 0, 0], ["In", "4c", 0.25, 0.25, 0.25], ["Bi", "4d", 0.75, 0.75, 0.75]], "relaxed_in": "r²SCAN", "starting_structure": "a calculated one from the Alexandria database"}, "values": {"unscreened_plasma_energy_of_free_electrons_eV": 6.02, "lowest_plasmon_eV": 11.82, "interband_onset_eV": null, "reflectance_percent": {"450 nm": 58, "550 nm": 67, "633 nm": 67, "650 nm": 67}, "permittivity_at_633_nm": {"ε1": -12, "ε2": 25}, "interband_ε2": {"0.5 eV": 43, "0.75 eV": 43, "1 eV": 26, "1.25 eV": 23, "1.5 eV": 28, "2 eV": 23, "3 eV": 9.7, "5 eV": 8.2}, "plasmonic_quality_−ε1/ε2_at_633_nm": 0.49, "colour_CIELAB": {"L*": 85, "a*": -3, "b*": 7, "C*": 8}, "sunlight_absorbed_by_an_opaque_piece_percent": 33, "daylight_through_a_10_nm_film_percent": 22, "absorption_of_a_small_sphere_in_water_um2_per_um3": {"400 to 700 nm": 18, "700 to 1350 nm": 4.7}, "mean_interband_ε2_from_800_to_2500_nm": 32}, "ground_state": {"method": "r²SCAN", "program": "dft", "energy_above_hull_meV_per_atom": 67, "magnetic_order": "none"}, "notes_on_the_results": {"notes": ["With the transitions between bands, the lowest plasmon lies at 11.82 eV, where the mean ε₁ rises through zero and ε₂, with the free electrons' part, is 0.96.", "Up to 8 eV, the mean ε₂ of the transitions between bands has local peaks of 50 at 0.6 eV, 29 at 1.6 eV and 12 at 3.9 eV. It is already over 1 at 0.3 eV, the lowest energy that is looked at, so no onset is given. A clear window, in which it stays under 1 just above the plasmon, is looked for only where the plasmon lies under 5 eV.", "Between 0.5 and 5 eV, a small sphere of it in water absorbs with its most prominent peak at 3.56 eV, where its cross-section for each volume is 47 μm² per μm³ and ε is −2.3 + 8.0i. By 5 eV that cross-section has risen further, to 65. The sphere's plasmon needs ε₁ near −3.5 and a small ε₂."]}, "run_times": {"this_property": ["r²SCAN single point with independent-particle optics (3 atoms, 9×9×9 k-mesh, 50 bands, k·p interpolation between the k-points): 23 s on 4 vCPUs (AMD EPYC)."]}}